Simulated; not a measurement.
{"formula": "BaPd4Sn12", "space_group": "Im-3", "property": "Bader charges", "method": {"name": "r²SCAN, with Bader's analysis of the density", "program": "our DFT code", "known_error": "In our tests on over 100 crystals, our DFT code's and VASP's mean charges of an element differed by 0.01 e in the median, and by about 0.3 e at most, in perchlorates, where our DFT code's match a calculation with all the electrons."}, "notes": ["A Bader charge is not an oxidation state: in a salt it's usually smaller, and in an alloy it also counts how the atoms share the space.", "Our own script averages the atoms' charges, and gives any maximum of the density on a bond between two like atoms of a non-metal or metalloid to those atoms.", "Electrons between the atoms, as in an electride, count as an atom's unless the density has a maximum there.", "The values leave out spin–orbit coupling.", "The remaining notes are on the crystal's structure and ground state.", "r²SCAN puts grey tin, the reference for Sn, about 0.1 eV per atom too far below white tin, the metal (against the real difference in Mehl et al., arXiv:2010.07168). So a metal's formation energy can be about 0.1 eV too high for each Sn atom, as our fit to measured intermetallics also finds, with a wide scatter. That changes its energy above the hull only where elemental Sn is a competing phase."], "structure": {"cell": {"a": 9.511}, "sites": [["Ba", "2a", 0, 0, 0], ["Pd", "8c", 0.25, 0.25, 0.25], ["Sn", "24g", 0, 0.1614, 0.347]], "relaxed_in": "r²SCAN", "starting_structure": "a calculated one from the Alexandria database"}, "values": {"mean_charges_e": {"Ba": 1.22, "Pd": -0.85, "Sn": 0.18}, "mean_basin_volumes_Å3": {"Ba": 27.3, "Pd": 22.0, "Sn": 26.2}}, "ground_state": {"method": "r²SCAN", "program": "our DFT code", "energy_above_hull_meV_per_atom": 30, "magnetic_order": "none"}, "run_times": {"this_property": ["Our DFT code, r²SCAN single point with Bader charges (17 atoms, 6×6×6 k-mesh): 94 s on 4 vCPUs (Intel Xeon)."]}}